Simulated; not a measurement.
{"film": "amorphous Si₃N₄", "guest": "Nb", "method": "Plane-wave PAW DFT in our DFT code, at Γ, in fixed periodic cells with one added atom of the guest. Many starts were proposed by a learned potential, and r²SCAN found every structure here, with a cutoff of 330 eV, coarse grids and a held total spin. Energies are single points at those structures, with a free spin and the program's search for lower electronic states, in r²SCAN, r²SCAN+rVV10 and PBEsol at 570 eV, and in HSE06 and DD-PBE0 at 510 eV. (The cutoffs are smooth, and the program's warnings quote their upper ends, 10% higher.) Another method may prefer another site, spin or path than r²SCAN's. DD-PBE0 is PBE0 with 1/ε∞ of exact exchange, here 0.24. A full shell with a wide gap was tested for a magnetic state only in r²SCAN. There is no spin–orbit coupling, and no thermal or zero-point term. A cell's highest filled and lowest empty Kohn–Sham levels are given where they lie at the guest, shifted for its images, which can put them outside the gap.", "cells": "The film is modelled by 6 periodic cells, with no surface, which were chosen from 32 for a low energy, a wide gap and few dangling bonds. First learned NEP potentials quenched them from the melt at a median rate of about 20 K/ps and a chosen density, with springs against gas molecules, and the learned PET-MAD-S 1.6 annealed those. r²SCAN, in an earlier build of our DFT code, then aged each by keeping whichever of over 100 local disturbances lowered it, and r²SCAN+rVV10 relaxed it to zero stress. This record uses 4 of them.", "check_against_measurements": "We found no measured energy of solution or charge level to check these against. Ten ions' bonds in silica, two silicate glasses and As₂Se₃ were a mean of 3.7% from those in X-ray absorption, and mostly too long, which missed our mark of 3%. The measured ions have compensating charges nearby, which these lack, and six are in a glass of another composition.", "known_errors": "Cells scatter by a median 0.14 eV, and in 10 trials another seed's first search moved the stablest energy by a mean of 0.15 eV (each about 6% of a typical one), and at worst by 0.65 eV. In cells four times as large, 9 energies at charge +1 moved by a mean of 0.02 eV (about 1%), 16 at +2 by 0.10 eV (2%), and 10 at higher charges by 0.25 eV (5%), and at worst by 0.53 eV. About a tenth of charged sites have a potential that is centred away from the guest, and can be further off. VASP's r²SCAN, at the same structures, differed from 21 energies of solution by a mean of 0.04 eV (1.5%). A search twice as hard found a site over 0.1 eV lower for 16 of 81 charges, and ended that much higher for 3. Real films have rarer and deeper sites, and other defects, than a few small cells do, and their density may differ.", "film_alone": {"atoms_in_a_cell": {"N": 64, "Si": 48}, "density_g_per_cm3": 3.08, "r²SCAN_permittivity_at_Γ_as_a_median_of_three_cells": {"static": 8.44, "optical": 4.11}, "gap_at_Γ_eV": {"r²SCAN": 3.44, "r²SCAN+rVV10": 3.4, "PBEsol": 2.91, "HSE06": 4.31, "DD-PBE0": 4.98}, "flaws_summed_over_these_cells": {"N with 4 bonds": 14, "N with 2 bonds": 8, "Si with 5 bonds": 6}}, "definitions": "An energy of solution is that of moving one atom from its own crystal (bcc Nb, relaxed in each semilocal method on a dense mesh), or from the vacuum, to the lowest site found in a cell. Any electrons go to or from the middle of that method's gap. A real contact sets another Fermi level, and each eV higher adds the charge × 1 eV, so a negative energy needn't mean that the metal dissolves. A charge is the whole cell's, and needn't be the guest's oxidation state. Its images are corrected by Kumagai and Oba's scheme. Charges from 0 to +4 were tried. A learned potential relaxed over 100 starts in a cell, in its voids and its bonds, and at each charge r²SCAN relaxed the lowest few and some others. The guest replaces no atom, so a slow reaction with the film could end lower. A charge has values only if r²SCAN leaves no loose electron, hole or spin in the film in at least half of the cells, though the film's own bonds may take up or give a pair of electrons. A level under 0 or over the gap lies in a band. Two of the film's atoms count as bonded up to 0.33 Å over their covalent radii's sum, unless both are Si, Ge, B or P and they share two or more N, O or C neighbours. A bond is listed as broken or made only if their distance also changes by over 0.5 Å, and a metal's contacts with metals, Si or Ge aren't listed.", "stablest_charge_at_mid-gap": {"r²SCAN": "+1", "r²SCAN+rVV10": "+1", "PBEsol": "+1", "HSE06": "+1", "DD-PBE0": "+1"}, "its_mean_energy_of_solution_eV": {"from_its_crystal": {"r²SCAN": 1.23, "r²SCAN+rVV10": 1.06, "PBEsol": 1.2}, "from_the_free_atom": {"r²SCAN": -5.19, "r²SCAN+rVV10": -5.7, "PBEsol": -6.5, "HSE06": -5.2, "DD-PBE0": -5.21}}, "references'_moments_μB": {"the_free_atom": 5.0}, "mean_charge_levels_over_the_valence_edge_eV": {"r²SCAN": {"+4/+3": -0.17, "+3/+2": 0.33, "+2/+1": 1.18, "+1/0": 1.76}, "r²SCAN+rVV10": {"+4/+3": -0.18, "+3/+2": 0.29, "+2/+1": 1.18, "+1/0": 1.76}, "PBEsol": {"+4/+3": -0.25, "+3/+2": 0.06, "+2/+1": 1.11, "+1/0": 1.68}, "HSE06": {"+4/+3": 0.45, "+3/+2": 0.99, "+2/+1": 1.8, "+1/0": 2.36}, "DD-PBE0": {"+4/+3": 0.79, "+3/+2": 1.32, "+2/+1": 2.14, "+1/0": 2.69}}, "methods_agree_on": {"the_stablest_charge": true, "the_sign_from_its_crystal": true, "the_sign_from_the_free_atom": true}, "by_charge": {"0": {"mean_from_its_crystal_eV": {"r²SCAN+rVV10": 1.11, "PBEsol": 1.43}, "mean_from_the_free_atom_eV": {"r²SCAN": -5.14, "r²SCAN+rVV10": -5.65, "PBEsol": -6.28, "HSE06": -4.99, "DD-PBE0": -5.01}, "r²SCAN_lowest_sites": {"cell 1": {"from_its_crystal_eV": 0.77, "film's_bonds_changed": {"broken": {"Si–N": 6}, "made": {"Si–N": 5}}, "neighbours_Å": "N 2.23, N 2.35, N 2.41, N 2.50, Si 2.63, N 2.74", "guest's_Bader_charge_e": 1.37, "cell's_moment_μB": 3.0, "guest's_Hirshfeld_moment_μB": 2.11, "highest_filled_level": {"over_the_film's_valence_edge_eV": 1.48, "share_on_the_guest": 0.61}, "lowest_empty_level": {"over_the_film's_valence_edge_eV": 3.18, "share_on_the_guest": 0.43}, "atoms_within_3.6_Å_of_the_guest_xyz": "N 1.30 1.81 -0.04; N 0.98 0.12 -2.13; N -1.67 0.13 -1.73; N -1.62 -1.91 0.04; Si -1.80 1.36 1.35; N 2.10 -1.05 1.41; Si 1.86 1.52 -1.61; Si -0.49 -0.25 -2.92; N -1.83 2.34 -0.18; Si -0.49 -2.87 1.07; Si -2.75 1.17 -0.97; Si 2.23 -2.26 0.03; N -3.29 0.31 0.53; N -0.24 -2.12 2.60; Si -2.13 -1.99 -1.71; N -0.71 -1.95 -2.71; N 2.11 -2.15 -1.74; Si 1.19 3.09 1.08; Si 1.26 -1.39 3.00; Si -3.07 -1.52 0.93; N 0.95 -3.42 0.32"}, "cell 2": {"from_its_crystal_eV": 1.52, "film's_bonds_changed": {"broken": {"Si–N": 2}}, "neighbours_Å": "N 2.11, N 2.19, N 2.27, N 2.29, Si 2.40, Si 2.64, N 2.76, N 2.82", "guest's_Bader_charge_e": 1.54, "cell's_moment_μB": 1.0, "guest's_Hirshfeld_moment_μB": 0.68, "highest_filled_level": {"over_the_film's_valence_edge_eV": 0.98, "share_on_the_guest": 0.56}, "lowest_empty_level": {"over_the_film's_valence_edge_eV": 2.58, "share_on_the_guest": 0.48}, "atoms_within_3.6_Å_of_the_guest_xyz": "N -1.49 1.49 0.09; N 1.36 1.40 -1.01; N 0.02 -2.06 -0.95; N 1.19 0.92 1.72; Si -1.73 -1.46 -0.79; Si -1.14 0.23 -2.37; N -0.26 -2.11 1.76; N 2.16 -1.68 0.67; Si 1.03 -1.34 -2.31; Si 0.78 -2.74 0.50; Si 2.56 -0.15 1.45; Si -2.58 1.04 1.27; Si -0.05 0.87 2.99; Si 2.87 0.68 -1.26; Si 1.19 3.00 -0.54; N -1.74 0.73 2.73; Si -1.68 2.71 -1.09; N 0.13 -0.39 -3.43; N -2.38 -1.04 -2.35; N 2.72 -0.88 -2.03; N -1.55 1.89 -2.62"}, "cell 3": {"film's_bonds_changed": {"broken": {"Si–N": 1}, "made": {"Si–Si": 1}}, "neighbours_Å": "N 2.25, N 2.25, N 2.37, N 2.48, N 2.81", "guest's_Bader_charge_e": 1.42, "cell's_moment_μB": 3.0, "guest's_Hirshfeld_moment_μB": 2.27, "highest_filled_level": {"over_the_film's_valence_edge_eV": 1.56, "share_on_the_guest": 0.65}, "lowest_empty_level": {"over_the_film's_valence_edge_eV": 3.04, "share_on_the_guest": 0.45}, "atoms_within_3.6_Å_of_the_guest_xyz": "N -2.00 -1.01 -0.07; N -0.44 -0.34 -2.18; N 1.56 -1.25 1.26; N -0.59 -0.02 2.41; N -0.89 1.92 -1.84; Si 0.32 -1.51 2.35; Si -1.54 -2.59 -0.15; Si 0.53 1.18 -2.78; Si -1.85 0.62 -2.51; Si 0.06 -1.95 -2.52; N 1.97 1.62 -1.95; Si -3.28 0.08 -0.16; N -0.49 -2.95 1.44; Si 0.36 1.46 2.97; N -2.92 1.08 1.23; N 1.65 -2.11 -2.05; Si -2.40 0.18 2.60; N 3.29 1.35 0.22; N 0.94 3.44 0.29"}, "cell 4": {"from_its_crystal_eV": 0.88, "film's_bonds_changed": {"broken": {"Si–N": 3}, "made": {"Si–N": 2}}, "neighbours_Å": "N 2.13, N 2.19, N 2.24, N 2.41, Si 2.54, Si 2.57", "guest's_Bader_charge_e": 1.57, "cell's_moment_μB": 1.0, "guest's_Hirshfeld_moment_μB": 0.82, "highest_filled_level": {"over_the_film's_valence_edge_eV": 1.03, "share_on_the_guest": 0.61}, "lowest_empty_level": {"over_the_film's_valence_edge_eV": 2.5, "share_on_the_guest": 0.56}, "atoms_within_3.6_Å_of_the_guest_xyz": "N -0.09 -0.98 1.89; N 1.50 1.53 0.46; N 0.68 -2.11 -0.31; N 0.03 1.69 -1.71; Si 0.90 0.27 -2.36; Si -2.30 1.11 0.30; Si 0.08 -2.55 1.29; N -1.53 1.79 1.76; Si 0.81 2.80 -0.60; N 2.64 0.36 -1.90; Si -0.05 -2.80 -1.81; Si 2.94 1.55 -0.73; Si 0.65 -0.47 3.33; Si 1.91 1.95 2.10; Si -1.59 2.15 -2.28; N -2.46 2.41 -0.81"}}}, "+1": {"mean_from_its_crystal_eV": {"r²SCAN": 1.23, "r²SCAN+rVV10": 1.06, "PBEsol": 1.2}, "mean_from_the_free_atom_eV": {"r²SCAN": -5.19, "r²SCAN+rVV10": -5.7, "PBEsol": -6.5, "HSE06": -5.2, "DD-PBE0": -5.21}, "r²SCAN_lowest_sites": {"cell 1": {"from_its_crystal_eV": 0.81, "charge_correction_in_that_eV": 0.26, "film's_bonds_changed": {"broken": {"Si–N": 6}, "made": {"Si–N": 5}}, "neighbours_Å": "N 2.10, N 2.23, N 2.36, N 2.39, Si 2.50, N 2.70", "guest's_Bader_charge_e": 1.67, "cell's_moment_μB": 2.0, "guest's_Hirshfeld_moment_μB": 1.53, "highest_filled_level": {"over_the_film's_valence_edge_eV": 0.68, "share_on_the_guest": 0.63}, "lowest_empty_level": {"over_the_film's_valence_edge_eV": 2.32, "share_on_the_guest": 0.5}}, "cell 2": {"from_its_crystal_eV": 1.52, "charge_correction_in_that_eV": 0.13, "film's_bonds_changed": {"broken": {"Si–N": 5}, "made": {"Si–N": 3}}, "neighbours_Å": "N 1.89, N 2.08, N 2.10, Si 2.44, N 2.82", "guest's_Bader_charge_e": 1.75, "cell's_moment_μB": 0, "highest_filled_level": {"over_the_film's_valence_edge_eV": 0.22, "share_on_the_guest": 0.37}, "lowest_empty_level": {"over_the_film's_valence_edge_eV": 2.44, "share_on_the_guest": 0.54}}, "cell 3": {"charge_correction_in_that_eV": 0.27, "film's_bonds_changed": "none", "neighbours_Å": "N 2.10, N 2.18, N 2.23, Si 2.57, N 2.63, N 2.75", "guest's_Bader_charge_e": 1.38, "cell's_moment_μB": 0.0, "guest's_Hirshfeld_moment_μB": 0.02, "highest_filled_level": {"over_the_film's_valence_edge_eV": 0.65, "share_on_the_guest": 0.6}, "lowest_empty_level": {"over_the_film's_valence_edge_eV": 1.98, "share_on_the_guest": 0.53}, "atoms_within_3.6_Å_of_the_guest_xyz": "N 1.38 -0.86 1.33; N -2.10 -0.57 0.05; N -0.79 0.05 -2.08; Si 0.60 1.38 -2.08; N -0.74 0.41 2.49; Si -1.58 -2.15 -0.13; Si 0.14 -1.11 2.47; N 1.42 -1.50 -1.82; Si -0.16 -1.50 -2.46; N -0.62 -2.55 1.59; N -1.04 -2.70 -1.68; Si -3.32 0.56 -0.18; Si -1.90 1.12 -2.76; N 2.03 2.21 -1.86"}, "cell 4": {"from_its_crystal_eV": 0.73, "charge_correction_in_that_eV": 0.25, "film's_bonds_changed": {"broken": {"Si–N": 2}, "made": {"Si–N": 1}}, "neighbours_Å": "N 2.03, N 2.19, N 2.35, Si 2.47, N 2.50, N 2.54", "guest's_Bader_charge_e": 1.51, "cell's_moment_μB": 2.0, "guest's_Hirshfeld_moment_μB": 1.47, "highest_filled_level": {"over_the_film's_valence_edge_eV": 0.76, "share_on_the_guest": 0.61}, "lowest_empty_level": {"over_the_film's_valence_edge_eV": 2.48, "share_on_the_guest": 0.5}}}}, "+2": {"mean_from_its_crystal_eV": {"r²SCAN": 1.77, "r²SCAN+rVV10": 1.58, "PBEsol": 1.55}, "mean_from_the_free_atom_eV": {"r²SCAN": -4.65, "r²SCAN+rVV10": -5.18, "PBEsol": -6.16, "HSE06": -4.84, "DD-PBE0": -4.86}, "r²SCAN_lowest_sites": {"cell 1": {"from_its_crystal_eV": 1.75, "charge_correction_in_that_eV": 0.88, "film's_bonds_changed": {"broken": {"Si–N": 6}, "made": {"Si–N": 5}}, "neighbours_Å": "N 2.02, N 2.06, N 2.26, N 2.29, Si 2.54, N 2.78", "guest's_Bader_charge_e": 1.95, "cell's_moment_μB": 1.0, "guest's_Hirshfeld_moment_μB": 0.8, "highest_filled_level": {"over_the_film's_valence_edge_eV": -0.28, "share_on_the_guest": 0.59}, "lowest_empty_level": {"over_the_film's_valence_edge_eV": 0.85, "share_on_the_guest": 0.62}}, "cell 2": {"from_its_crystal_eV": 2.15, "charge_correction_in_that_eV": 0.81, "film's_bonds_changed": {"broken": {"Si–N": 3}, "made": {"Si–N": 1}}, "neighbours_Å": "N 2.07, N 2.07, N 2.14, N 2.43, Si 2.47, N 2.57", "guest's_Bader_charge_e": 1.81, "cell's_moment_μB": 1.0, "guest's_Hirshfeld_moment_μB": 0.69, "highest_filled_level": {"over_the_film's_valence_edge_eV": 0.3, "share_on_the_guest": 0.58}, "lowest_empty_level": {"over_the_film's_valence_edge_eV": 1.85, "share_on_the_guest": 0.55}, "atoms_within_3.6_Å_of_the_guest_xyz": "N -0.10 -1.99 -0.53; N -1.95 0.52 -0.43; N 0.74 1.97 0.35; N 1.57 -0.63 1.73; Si -1.76 -0.99 1.42; N -0.50 -0.04 -2.52; Si 0.28 -1.58 -2.10; N 1.97 -1.35 -1.71; Si -1.96 0.86 -2.08; Si 1.68 2.27 -1.08; Si -0.34 2.71 1.55; N 1.80 1.17 -2.42; Si 0.60 -1.85 2.63; Si 1.89 1.08 2.52; Si -3.02 1.21 0.71; Si -0.82 -3.23 0.28; N -2.04 2.46 1.29; N -1.03 -1.35 3.06; N 0.35 1.84 2.95; N -2.31 -2.52 0.76; N -3.11 -0.08 1.81"}, "cell 3": {"from_its_crystal_eV": 2.08, "charge_correction_in_that_eV": 0.83, "film's_bonds_changed": {"broken": {"Si–N": 2}, "made": {"Si–N": 1}}, "guest's_Bader_charge_e": 1.98, "cell's_moment_μB": 1.0, "guest's_Hirshfeld_moment_μB": 0.76, "highest_filled_level": {"over_the_film's_valence_edge_eV": 0.27, "share_on_the_guest": 0.59}, "lowest_empty_level": {"over_the_film's_valence_edge_eV": 2.08, "share_on_the_guest": 0.53}}, "cell 4": {"from_its_crystal_eV": 1.11, "charge_correction_in_that_eV": 0.87, "film's_bonds_changed": {"broken": {"Si–N": 3}, "made": {"Si–N": 1}}, "neighbours_Å": "N 2.06, N 2.11, N 2.15, N 2.22, Si 2.40, N 2.43, N 2.69", "guest's_Bader_charge_e": 1.79, "cell's_moment_μB": 1.0, "guest's_Hirshfeld_moment_μB": 0.73, "highest_filled_level": {"over_the_film's_valence_edge_eV": 0.27, "share_on_the_guest": 0.61}, "lowest_empty_level": {"over_the_film's_valence_edge_eV": 1.83, "share_on_the_guest": 0.52}, "atoms_within_3.6_Å_of_the_guest_xyz": "N 1.15 -1.45 0.91; N -1.46 -0.28 1.50; N 0.66 0.30 -2.02; N 0.56 2.14 -0.21; Si 1.57 -0.11 1.81; N -0.95 -2.17 -0.53; N -1.96 1.31 -1.29; Si -2.23 -1.46 0.54; Si 0.75 -2.61 -0.20; Si 1.52 1.71 -1.68; Si -1.11 2.61 -0.57; N 1.50 -2.38 -1.76; Si -1.17 0.17 3.11; Si 1.58 -0.94 -2.77; Si -1.67 0.62 -2.88; N 0.60 0.17 3.43; N -1.84 2.89 0.89; Si 1.24 3.11 1.17; N -3.41 -0.87 -0.52"}}}, "+3": {"mean_from_its_crystal_eV": {"r²SCAN": 3.17, "r²SCAN+rVV10": 2.99, "PBEsol": 2.94}, "mean_from_the_free_atom_eV": {"r²SCAN": -3.25, "r²SCAN+rVV10": -3.77, "PBEsol": -4.77, "HSE06": -3.68, "DD-PBE0": -3.69}, "r²SCAN_lowest_sites": {"cell 1": {"from_its_crystal_eV": 3.92, "charge_correction_in_that_eV": 1.61, "film's_bonds_changed": {"broken": {"Si–N": 4}, "made": {"Si–N": 5}}, "neighbours_Å": "N 2.00, N 2.12, N 2.18, N 2.31", "guest's_Bader_charge_e": 1.86, "cell's_moment_μB": 2.0, "guest's_Hirshfeld_moment_μB": 1.59, "highest_filled_level": {"over_the_film's_valence_edge_eV": -0.36, "share_on_the_guest": 0.71}, "lowest_empty_level": {"over_the_film's_valence_edge_eV": 1.65, "share_on_the_guest": 0.49}, "atoms_within_3.6_Å_of_the_guest_xyz": "N -1.35 -1.31 -0.65; N 1.36 0.14 -1.63; N 0.14 0.82 2.02; N -1.45 1.38 -1.15; Si -2.44 -0.17 -1.35; N 1.19 -1.97 1.91; Si 1.76 1.69 1.86; Si 0.75 -0.58 2.94; N 2.47 1.94 0.29; Si 2.98 0.70 -0.84; Si -1.31 -3.03 -0.51; Si -2.70 1.97 -0.02; Si 1.56 -1.24 -2.71; Si -1.31 1.54 2.77; N -1.96 2.40 1.47; N -0.92 -1.39 3.01"}, "cell 2": {"from_its_crystal_eV": 2.92, "charge_correction_in_that_eV": 1.41, "film's_bonds_changed": {"broken": {"Si–N": 3}, "made": {"Si–N": 3}}, "neighbours_Å": "N 2.07, N 2.08, N 2.31, N 2.40, N 2.56, N 2.83, N 2.84", "guest's_Bader_charge_e": 1.86, "cell's_moment_μB": 2.0, "guest's_Hirshfeld_moment_μB": 1.45, "highest_filled_level": {"over_the_film's_valence_edge_eV": 0.01, "share_on_the_guest": 0.55}, "lowest_empty_level": {"over_the_film's_valence_edge_eV": 1.69, "share_on_the_guest": 0.54}, "atoms_within_3.6_Å_of_the_guest_xyz": "N 0.11 -0.04 -2.07; N -0.19 -1.55 1.36; N 1.02 1.95 0.73; N -1.27 0.69 1.91; N 2.52 -0.44 0.03; Si -0.03 1.83 2.15; N -2.16 1.82 -0.21; N -1.26 -2.21 -1.25; Si -1.34 -0.87 -2.39; Si -1.58 -0.96 2.25; Si 2.63 1.20 0.71; Si 1.14 1.15 -2.55; Si -2.86 0.90 1.12; N 1.00 2.73 -1.86; Si -0.27 -3.28 1.06; N -3.07 -0.76 1.46; Si 0.84 3.46 -0.33"}, "cell 3": {"from_its_crystal_eV": 3.37, "charge_correction_in_that_eV": 1.86, "film's_bonds_changed": {"broken": {"Si–N": 2}, "made": {"Si–N": 1}}, "neighbours_Å": "N 1.89, N 2.06, N 2.15, N 2.19, N 2.31, Si 2.48, N 2.61", "guest's_Bader_charge_e": 2.23, "cell's_moment_μB": 0, "highest_filled_level": {"over_the_film's_valence_edge_eV": -1.18, "share_on_the_guest": 0.22}, "lowest_empty_level": {"over_the_film's_valence_edge_eV": 0.54, "share_on_the_guest": 0.55}, "atoms_within_3.6_Å_of_the_guest_xyz": "N -1.65 0.91 0.05; N 1.16 1.23 1.17; N 1.15 -1.81 0.20; N -0.12 -1.15 -1.85; N 0.06 1.38 -1.86; Si -0.42 -2.27 0.90; N -0.40 -1.16 2.31; Si -1.38 2.13 -1.16; Si 1.50 -2.00 -1.52; Si 2.52 1.54 0.11; Si 0.73 0.03 -2.96; N 3.24 -0.04 0.21; N 2.25 -0.65 -2.32; Si -2.98 1.06 1.08; Si 2.84 -1.67 0.83; Si -1.57 -1.75 -2.54; Si 1.33 1.49 2.87"}, "cell 4": {"from_its_crystal_eV": 2.45, "charge_correction_in_that_eV": 1.9, "film's_bonds_changed": {"broken": {"Si–N": 3}, "made": {"Si–N": 1}}, "neighbours_Å": "N 2.00, N 2.05, N 2.11, N 2.14, N 2.44, N 2.66", "guest's_Bader_charge_e": 2.04, "cell's_moment_μB": 0, "highest_filled_level": {"over_the_film's_valence_edge_eV": -1.55, "share_on_the_guest": 0.33}, "lowest_empty_level": {"over_the_film's_valence_edge_eV": 0.28, "share_on_the_guest": 0.59}, "atoms_within_3.6_Å_of_the_guest_xyz": "N -1.40 -0.29 1.39; N 1.19 -1.46 0.81; N 0.72 0.18 -1.98; N 0.56 2.05 -0.22; Si 1.63 -0.21 1.80; N -0.90 -2.19 -0.59; N -1.94 1.24 -1.34; Si -2.22 -1.54 0.45; Si 0.79 -2.68 -0.26; Si 1.55 1.63 -1.72; Si -1.11 2.57 -0.64; Si -1.14 0.10 3.06; Si 1.62 -1.03 -2.81; N 1.54 -2.46 -1.80; N 0.63 0.08 3.36; Si -1.70 0.56 -2.94; N -1.83 2.85 0.84; Si 1.26 3.07 1.14; N -3.40 -0.93 -0.57"}}}, "+4": {"mean_from_its_crystal_eV": {"r²SCAN": 5.05, "r²SCAN+rVV10": 4.87, "PBEsol": 4.65}, "mean_from_the_free_atom_eV": {"r²SCAN": -1.37, "r²SCAN+rVV10": -1.9, "PBEsol": -3.06, "HSE06": -1.98, "DD-PBE0": -1.99}, "r²SCAN_lowest_sites": {"cell 1": {"from_its_crystal_eV": 6.09, "charge_correction_in_that_eV": 2.95, "film's_bonds_changed": {"broken": {"Si–N": 5}, "made": {"Si–N": 5}}, "neighbours_Å": "N 1.98, N 2.05, N 2.10, N 2.12", "guest's_Bader_charge_e": 2.22, "cell's_moment_μB": 1.0, "guest's_Hirshfeld_moment_μB": 0.81, "highest_filled_level": {"over_the_film's_valence_edge_eV": -1.59, "share_on_the_guest": 0.63}, "lowest_empty_level": {"over_the_film's_valence_edge_eV": -0.51, "share_on_the_guest": 0.66}}, "cell 2": {"from_its_crystal_eV": 4.59, "charge_correction_in_that_eV": 2.76, "film's_bonds_changed": {"broken": {"Si–N": 3}, "made": {"Si–N": 3}}, "neighbours_Å": "N 1.96, N 2.01, N 2.27, N 2.27, N 2.38, N 2.87", "guest's_Bader_charge_e": 2.17, "cell's_moment_μB": 1.0, "guest's_Hirshfeld_moment_μB": 0.82, "highest_filled_level": {"over_the_film's_valence_edge_eV": -1.04, "share_on_the_guest": 0.66}, "lowest_empty_level": {"over_the_film's_valence_edge_eV": 0.21, "share_on_the_guest": 0.51}, "atoms_within_3.6_Å_of_the_guest_xyz": "N -0.17 0.12 -1.95; N -0.47 -1.47 1.29; N 2.25 -0.29 0.02; N 0.79 2.01 0.69; N -1.43 0.77 1.73; N -1.50 -2.10 -1.26; Si 2.44 1.37 0.71; Si -0.29 1.96 2.11; Si -1.82 -0.83 2.19; Si -1.62 -0.76 -2.38; Si 0.86 1.31 -2.60; N -2.47 2.01 -0.24; Si -0.52 -3.20 1.04; Si -3.10 1.03 1.05; N 0.73 2.86 -1.89; Si 0.33 -1.78 3.04; N 1.98 -1.29 2.65; N 0.64 -3.51 -0.19; Si -0.12 -3.15 -1.69"}, "cell 3": {"from_its_crystal_eV": 5.18, "charge_correction_in_that_eV": 3.17, "film's_bonds_changed": {"broken": {"Si–N": 2}, "made": {"Si–N": 2}}, "neighbours_Å": "N 1.99, N 2.01, N 2.20, N 2.25, N 2.33, N 2.33", "guest's_Bader_charge_e": 2.21, "cell's_moment_μB": 1.0, "guest's_Hirshfeld_moment_μB": 0.74, "highest_filled_level": {"over_the_film's_valence_edge_eV": -1.0, "share_on_the_guest": 0.6}, "lowest_empty_level": {"over_the_film's_valence_edge_eV": -0.08, "share_on_the_guest": 0.56}, "atoms_within_3.6_Å_of_the_guest_xyz": "N 0.35 1.85 -0.63; N -1.64 -1.10 -0.35; N 1.42 -1.67 0.21; N -1.61 0.94 1.27; N 1.67 0.83 1.41; N 0.30 -0.72 -2.20; Si 0.90 2.41 0.90; Si -2.65 -0.37 0.78; Si 2.72 -0.37 0.52; Si 1.04 -2.20 -1.52; Si -1.64 -2.80 -0.32; Si -1.45 -0.87 -2.83; Si -1.94 2.61 0.81; Si -0.40 3.00 -1.69; N 3.37 0.11 -0.97; N -2.50 0.44 -2.46; N -0.51 2.93 1.95; N -0.36 -3.23 -1.53"}, "cell 4": {"from_its_crystal_eV": 4.36, "charge_correction_in_that_eV": 3.19, "film's_bonds_changed": {"broken": {"Si–N": 2}, "made": {"Si–N": 1}}, "neighbours_Å": "N 2.00, N 2.01, N 2.09, N 2.15, N 2.39, N 2.64", "guest's_Bader_charge_e": 2.23, "cell's_moment_μB": 1.0, "guest's_Hirshfeld_moment_μB": 0.75, "highest_filled_level": {"over_the_film's_valence_edge_eV": -1.44, "share_on_the_guest": 0.62}, "lowest_empty_level": {"over_the_film's_valence_edge_eV": -0.16, "share_on_the_guest": 0.62}}}}}, "doubts": ["Some of these results are doubtful; see the notes after them."], "notes_on_the_results": {"doubts": ["At charge 0 in cell 1, the guest binds to or undoes a flaw of the cell's own (N with 2 bonds, N with 4 bonds, Si with 5 bonds), which may hold some of the charge, and may be rarer in a real film.", "At charge 0 in cell 2, the guest binds to or undoes a flaw of the cell's own (N with 2 bonds, N with 4 bonds), which may hold some of the charge, and may be rarer in a real film.", "At charge 0 in cell 3, the guest binds to or undoes a flaw of the cell's own (N with 2 bonds, N with 4 bonds), which may hold some of the charge, and may be rarer in a real film.", "At charge 0 in cell 4, the guest binds to or undoes a flaw of the cell's own (N with 2 bonds, N with 4 bonds), which may hold some of the charge, and may be rarer in a real film.", "At charge +1 in cell 1, the guest binds to or undoes a flaw of the cell's own (N with 2 bonds, N with 4 bonds, Si with 5 bonds), which may hold some of the charge, and may be rarer in a real film.", "At charge +1 in cell 2, the guest binds to or undoes a flaw of the cell's own (N with 2 bonds, N with 4 bonds), which may hold some of the charge, and may be rarer in a real film.", "At charge +1 in cell 3, the guest binds to or undoes a flaw of the cell's own (N with 2 bonds), which may hold some of the charge, and may be rarer in a real film.", "At charge +1 in cell 4, the guest binds to or undoes a flaw of the cell's own (N with 2 bonds, N with 4 bonds), which may hold some of the charge, and may be rarer in a real film.", "At charge +1, the cells' sites rank quite differently in PBEsol than in r²SCAN, so the mean there is probably too high, and its levels unsure.", "At charge +2 in cell 1, the guest binds to or undoes a flaw of the cell's own (N with 2 bonds, N with 4 bonds, Si with 5 bonds), which may hold some of the charge, and may be rarer in a real film.", "At charge +2 in cell 2, the guest binds to or undoes a flaw of the cell's own (Si with 5 bonds), which may hold some of the charge, and may be rarer in a real film.", "At charge +2 in cell 3, the guest binds to or undoes a flaw of the cell's own (N with 2 bonds), which may hold some of the charge, and may be rarer in a real film.", "At charge +2 in cell 4, the guest binds to or undoes a flaw of the cell's own (N with 2 bonds, N with 4 bonds, Si with 5 bonds), which may hold some of the charge, and may be rarer in a real film.", "At charge +3 in cell 1, the guest binds to or undoes a flaw of the cell's own (N with 2 bonds, Si with 5 bonds), which may hold some of the charge, and may be rarer in a real film.", "At charge +3 in cell 2, the guest binds to or undoes a flaw of the cell's own (N with 2 bonds, N with 4 bonds), which may hold some of the charge, and may be rarer in a real film.", "At charge +3 in cell 3, the guest binds to or undoes a flaw of the cell's own (N with 2 bonds), which may hold some of the charge, and may be rarer in a real film.", "At charge +3 in cell 4, the guest binds to or undoes a flaw of the cell's own (N with 2 bonds, N with 4 bonds, Si with 5 bonds), which may hold some of the charge, and may be rarer in a real film.", "At charge +3, the cells' sites rank quite differently in PBEsol than in r²SCAN, so the mean there is probably too high, and its levels unsure.", "At charge +4 in cell 1, the guest binds to or undoes a flaw of the cell's own (N with 2 bonds, N with 4 bonds, Si with 5 bonds), which may hold some of the charge, and may be rarer in a real film.", "At charge +4 in cell 2, the guest binds to or undoes a flaw of the cell's own (N with 2 bonds, N with 4 bonds), which may hold some of the charge, and may be rarer in a real film.", "At charge +4 in cell 3, the guest binds to or undoes a flaw of the cell's own (N with 2 bonds), which may hold some of the charge, and may be rarer in a real film.", "At charge +4 in cell 4, the guest binds to or undoes a flaw of the cell's own (N with 2 bonds, Si with 5 bonds), which may hold some of the charge, and may be rarer in a real film.", "At charge +4, the cells' sites rank quite differently in PBEsol than in r²SCAN, so the mean there is probably too high, and its levels unsure."]}, "run_times": ["the guest's starting places, by geometry alone, 4 runs: 8 to 14 s each on 4 vCPUs (AMD EPYC 9755).", "relaxations with a learned potential, and not DFT, 40 runs (113 atoms): 6 to 38 s each on one shared H100.", "relaxations at each charge, in r²SCAN at the searches' cutoff, in our DFT code, 4 runs (113 atoms): 173 to 196 s each on one H100.", "single points in r²SCAN, then r²SCAN+rVV10, then PBEsol, with the search for lower states, in our DFT code, 24 runs (112 to 113 atoms): 47 to 396 s each on 8 vCPUs (AMD EPYC, AMD EPYC 9755, Intel Xeon).", "single points in HSE06, then DD-PBE0, with the search for lower states, in our DFT code, 4 runs (112 atoms): 13 to 22 s each on one H200.", "relaxations at each charge, in r²SCAN at the searches' cutoff, in our DFT code, 2 runs (113 atoms): 917 to 1,707 s each on 4 vCPUs (AMD EPYC 9755).", "single points in HSE06, then DD-PBE0, with the search for lower states, in our DFT code, 20 runs (113 atoms): 21 to 59 s each on one H100.", "relaxations of the film with the guest taken out, in r²SCAN at the searches' cutoff, in our DFT code, 4 runs (112 atoms): 262 to 425 s each on 4 vCPUs (AMD EPYC 9755).", "single points in r²SCAN, with the search for lower states, in our DFT code, 4 runs (112 atoms): 114 to 180 s each on 8 vCPUs (AMD EPYC 9755).", "the free atom in r²SCAN, in our DFT code (1 atoms): 62 s on 8 vCPUs (AMD EPYC).", "the free atom in r²SCAN+rVV10, in our DFT code (1 atoms): 88 s on 8 vCPUs (AMD EPYC).", "the free atom in PBEsol, in our DFT code (1 atoms): 135 s on 8 vCPUs (AMD EPYC).", "the free atom in HSE06, in our DFT code (1 atoms): 79 s on 8 vCPUs (AMD EPYC).", "the free atom in DD-PBE0, in our DFT code (1 atoms): 139 s on 8 vCPUs (AMD EPYC 9755).", "the guest's own crystal, relaxed in r²SCAN, in our DFT code (1 atoms): 11 s on 8 vCPUs (AMD EPYC).", "the guest's own crystal, relaxed in r²SCAN+rVV10, in our DFT code (1 atoms): 13 s on 8 vCPUs (AMD EPYC).", "the guest's own crystal, relaxed in PBEsol, in our DFT code (1 atoms): 10 s on 8 vCPUs (AMD EPYC)."]}